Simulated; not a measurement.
{"formula": "C4H12N2NiO6S2", "space_group": "P2_1/c", "property": "band gap and magnetic moments under pressure", "method": {"name": "r²SCAN+rVV10, from cells of slightly less and more volume with the shape and atoms relaxed, at 0 K", "program": "dft", "known_error": "In our tests of r²SCAN on nine mostly stiff crystals without moments, the gap's dE/d ln V was on average 1.0 eV from the measured one and its dE/dP 7 meV per GPa, though a soft crystal's error per GPa can be many times that, and those tests say nothing of a magnet's slopes."}, "notes": ["Its molecules, chains or layers are only weakly bound to one another, so the modulus, and any slope per GPa, is rough.", "The remaining notes are on the crystal's structure and ground state.", "Without a U, the gap in r²SCAN+rVV10 of a compound with moments on an open d shell can be several times too narrow.", "r²SCAN+rVV10 can choose the wrong magnetic order, or give one to a crystal that really has none."], "caution": "Some of these results are doubtful; see the notes after them.", "values": {"gap_slope_with_pressure_meV_per_GPa": 2.0, "gap_slope_with_log_volume_eV": -0.04, "least_direct_gap_slope_with_log_volume_eV": -0.77, "log_moment_slope_with_log_volume": -0.01, "hydrostatic_bulk_modulus_GPa": 22.1}, "structure": {"cell": {"a": 5.024, "b": 8.094, "c": 11.946, "beta": 106.5}, "sites": [["N", "4e", 0.0741, 0.2492, 0.9961], ["H", "4e", 0.0056, 0.263, 0.2752], ["H", "4e", 0.1107, 0.7019, 0.0511], ["H", "4e", 0.1153, 0.1997, 0.5772], ["H", "4e", 0.2798, 0.0555, 0.4361], ["H", "4e", 0.3261, 0.1816, 0.2669], ["H", "4e", 0.4883, 0.2281, 0.4964], ["Ni", "2a", 0, 0, 0], ["C", "4e", 0.228, 0.2418, 0.8188], ["C", "4e", 0.2845, 0.1903, 0.4415], ["O", "4e", 0.24, 0.5646, 0.3893], ["O", "4e", 0.2578, 0.5096, 0.1899], ["O", "4e", 0.3401, 0.546, 0.6467], ["S", "4e", 0.354, 0.0394, 0.8122]], "relaxed_in": "r²SCAN+rVV10", "starting_structure": "a measured one from the Crystallography Open Database"}, "ground_state": {"method": "r²SCAN+rVV10", "program": "dft", "energy_above_hull_meV_per_atom": 166, "band_gap_eV": 2.73, "magnetic_order": "ferromagnetic", "kind_of_order_is_decided_in_this_method": false}, "notes_on_the_results": {"notes": ["With 2% less and more volume (steps of 0.02 in ln V), and the shape and atoms relaxed, in the same magnetic order, the pressure changes by +0.47 and −0.42 GPa, which is a bulk modulus of 22.1 GPa. Each 1% of volume changes a by 0.26%, b by 0.55% and c by 0.26%, and the angles too.", "The r²SCAN+rVV10 gap changes by +1 meV when squeezed and by −1 meV when stretched, so dE/d ln V is −0.04 eV and dE/dP is 2.0 meV per GPa.", "The least direct gap changes by +15 meV when squeezed and by −16 meV when stretched, so its dE/d ln V is −0.77 eV and its dE/dP is 34.9 meV per GPa.", "The integral of the spin density's size, which is 0.08 μB per atom, changes by +0.02% when squeezed and by −0.02% when stretched, so d ln m/d ln V is −0.01. The net moment doesn't change.", "A slope of under 1 eV in the volume is within the method's error, so even its sign is unsure.", "The remaining notes are on the crystal's structure and ground state.", "The magnetic order is undecided, since the lowest states are too close to rank with confidence."]}, "run_times": {"this_property": ["r²SCAN+rVV10 relaxation in a fixed cell, 7 runs (54 atoms, 96 k-points, spin-polarised): from 40 s (1 step) to 2.1 min (8 steps) on 16 vCPUs (AMD EPYC), summing to 10 min.", "r²SCAN+rVV10 single point with band energies, 3 runs (54 atoms, 96 k-points, bands at 27 k-points, spin-polarised): 31 to 35 s each on 16 vCPUs (AMD EPYC), summing to 1.7 min.", "Together these used 3.1 vCPU-hours."]}}